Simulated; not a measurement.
{"formula": "TiNb2Se6", "space_group": "C2/m", "property": "band gap", "method": {"name": "HSE06, without phonons or spin–orbit coupling", "program": "dft", "known_error": "In our tests HSE06 closed several narrow gaps, of up to 0.3 eV, and an optical one of 0.75 eV. A zero can also be false where the real crystal has a lower symmetry."}, "notes": ["The calculation keeps the crystal's symmetry, so it could miss a gap that needs orbitals or charges to order, or atoms to pair."], "structure": {"cell": {"a": 13.815, "b": 3.501, "c": 8.689, "beta": 109.46}, "sites": [["Ti", "2a", 0, 0, 0], ["Nb", "4i", 0.3305, 0, 0.6631], ["Se", "4i", 0.0249, 0, 0.3058], ["Se", "4i", 0.3122, 0, 0.3563], ["Se", "4i", 0.3615, 0, 0.9755]], "relaxed_in": "r²SCAN+rVV10", "starting_structure": "a calculated one from the Alexandria database"}, "values": {"band_gap_eV": 0.0}, "ground_state": {"method": "r²SCAN+rVV10", "program": "dft", "energy_above_hull_meV_per_atom": 35, "band_gap_eV": 0.0, "magnetic_order": "none"}, "run_times": {"this_property": ["HSE06 single point with band energies (9 atoms, 81 k-points, bands at 8 k-points): 31 s on 16 vCPUs (AMD EPYC).", "HSE06 single point (9 atoms, 81 k-points): 25 s on 16 vCPUs (AMD EPYC).", "Together these used 15 vCPU-minutes."]}}